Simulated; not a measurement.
{"formula": "SnS2", "space_group": "P-3m1", "property": "point defect", "of": {"defect": "Al on Sn's site"}, "method": {"name": "r²SCAN+rVV10 supercell at one k-point, searched from several starting structures in PBEsol, corrected for its size, and set against HSE06's band edges", "program": "VASP 6.6.1, with our DFT code for the band edges and the permittivity, and pydefect 0.10.1 for the correction", "known_error": "Twenty-four acceptors' levels were 0.26 eV from measured ones on average, and mostly too deep, and localised holes were up to 0.8 eV too deep; formation energies were 0.5 eV off for Schottky and Frenkel pairs, nearly all in halides, and a like calculation of neutral oxygen vacancies was 0.8 eV off."}, "notes": ["Charges from +1 to −1 were calculated, in a supercell of 54 atoms whose images lie 11.0 Å apart. There, at one mean-value k-point, away from Γ, VASP relaxed seven defect structures with PBEsol, and then, with r²SCAN+rVV10, the best at each charge that the defect held. A relaxation stops, often at its first step in the second functional, once it is predicted to gain under 4 meV more in the first or 8 meV in the second, and that gain is counted. One that runs out of steps may have up to 50 meV left. The size correction (after Kumagai and Oba) uses a static permittivity of 5.6 to 17.0 by axis.", "The remaining notes are on the crystal's structure and ground state.", "The gap in r²SCAN+rVV10 is typically 20 to 30% too narrow, by our tests."], "caution": "Some of these results are doubtful; see the notes after them.", "values": {"host_band_gap_eV": 2.32, "stable_charges": [1, 0, -1], "transition_levels": [{"charges": "+1/0", "above_valence_band_eV": null, "below_conduction_band_eV": null}, {"charges": "0/-1", "above_valence_band_eV": 0.7, "below_conduction_band_eV": 1.61, "kind": "hole localised at the defect"}], "formation_energy_with_fermi_level_at_valence_band_top_eV": {"+1": 0.79, "0": 1.23, "-1": 1.93}, "formation_energy_with_fermi_level_in_mid_gap_eV": 0.77, "growth_for_these_energies": {"favours_the_defect": "most", "chemical_potentials_from_elements_at_0_K_eV": {"Al": -3.15, "Sn": -1.56}, "in_equilibrium_with": ["elemental S", "solid Al₂S₃ from the Materials Project"]}, "unpaired_electrons": {"+1": 0, "0": 1, "-1": 0}, "capture_of_a_carrier": {"charge_before": 0, "captures": "electron", "zero_phonon_line_eV": 1.61, "relaxation_energy_eV": 0.64, "mean_phonon_energy_meV": 31, "huang_rhys_factor": 20.9, "classical_barrier_to_nonradiative_capture_eV": 0.37, "emission_peak_if_radiative_eV": 0.98, "emission_width_at_300_K_eV": 0.45}}, "structure": {"cell": {"a": 3.661, "c": 5.965}, "sites": [["Sn", "1a", 0, 0, 0], ["S", "2d", "1/3", "2/3", 0.2455]], "relaxed_in": "r²SCAN+rVV10", "starting_structure": "a measured one from the Crystallography Open Database"}, "ground_state": {"method": "r²SCAN+rVV10", "program": "our DFT code", "energy_above_hull_meV_per_atom": 0, "magnetic_order": "none"}, "notes_on_the_results": {"notes": ["Aligned by the mean electrostatic potential, HSE06's valence-band top lies 0.39 eV below r²SCAN+rVV10's, and its conduction-band bottom 0.19 eV above r²SCAN+rVV10's, whose gap is 1.74 eV with the supercell's settings. These values leave out spin–orbit coupling, which hardly changes the ground state's gap. Unless it is said below, a deep level stays put while those edges move, so its depth changes by that edge's shift.", "The level (+1/0) isn't settled, since if the localised hole comes out too deep, it comes out too near the valence band. The crossing (+1/−1) doesn't depend on that, and lies 0.57 eV above the valence-band top. At the level (0/−1) the hole is localised on a pair of S that were 3.48 Å apart. Its energy is taken from the orbital that it empties, in the distorted cell with that orbital filled, since r²SCAN would spread it out, and moves with the valence-band top from r²SCAN to HSE06.", "At a charge of −1, it has 6 S at 2.46 to 2.49 Å, where Sn had 6 S at 2.57 Å. At a charge of +1, it has 6 S at 2.29 to 2.52 Å, where Sn had 6 S at 2.57 Å, and lies 0.4 Å off the site, and 2 S atoms have moved 0.7 Å towards the defect's site. At a charge of 0 the defect has the localised hole. It is shared by two S, which close from 3.48 to 3.14 Å and hold 40% of its orbital each.", "At a charge of 0 the defect can capture an electron from the conduction-band bottom, which frees 1.61 eV. The atoms then move, by 3.1 amu^½ Å in mass-weighted distance, and give 0.64 eV to phonons, so the emission peaks at 0.98 eV. Of that relaxation, 0.15 eV is the correction for the cell's size, mostly for the ions' polarisation beyond it. The motion and its forces are only those within the cell. By the forces that set off that motion, the phonons' mean energy is 31 meV, and so the Huang–Rhys factor is 21. That makes the band 0.33 eV wide at half its height in the cold, and 0.45 eV at 300 K. The two states' parabolas cross 0.37 eV up, which is the classical barrier to capture without light. Any error in HSE06's gap passes into these energies. Stiff modes rule the phonons' mean energy, so the Huang–Rhys factor is a lower bound. In our tests in GaN, this method's emission peaks were 0.15 to 0.9 eV too low.", "These numbers aren't settled, and are only for information. Counted from the valence-band top, the runs put the level (+1/0) at 0.44 eV.", "With the Fermi level less than 0.39 eV below the conduction-band bottom its energy is below zero, so it would form until it had pushed the Fermi level back.", "The charge 0 is stable by only 0.13 eV, which is within this method's error, so it may not be stable at all. This Al has no valence electron left to give once the defect's charge is −1, so at +1 the further holes are on the host's atoms, some of which may have formed a new bond. Only the nearest neighbours are listed, so longer bonds may be left out."]}, "run_times": {"this_property": ["Our DFT code, r²SCAN single point, 2 runs (3 atoms): 3 s (196 k-points) and 4 s (700 k-points) on 4 vCPUs.", "Our DFT code, r²SCAN single point with band energies, 4 runs (3 atoms): from 3 s (196 k-points, bands at 32 k-points) to 7 s (288 k-points, bands at 4 k-points) on 4 vCPUs, summing to 18 s.", "Our DFT code, HSE06 single point with band energies (3 atoms, 196 k-points, bands at 3 k-points): 13 s on 16 vCPUs (AMD EPYC).", "Our DFT code, r²SCAN DFPT Γ-point phonons, permittivity and Born charges with their ground state (3 atoms, 243 k-points, further k-points of its own for the field's response): 20 s on 4 vCPUs (AMD EPYC).", "pydefect, finite-size charge corrections, 12 runs: 2 to 3 s each on 4 vCPUs, summing to 27 s.", "Its runs, timed or not, include those on the perfect crystal, and any on an element, but not those behind its hull of competing phases."]}}